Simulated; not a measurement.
{"formula": "MnVSb2O8", "space_group": "Cmmm", "property": "effective masses", "method": {"name": "r²SCAN+U without spin–orbit coupling or phonons, as the bare bands' conductivity masses, averaged over each edge's carriers at 300 K", "program": "The DFT code and BoltzTraP2 26.3.1"}, "notes": ["A carrier's mass is the harmonic mean over directions.", "The distance to the next band is the least at one k-point, among the states within 0.1 eV of the edge.", "The masses are averaged over magnetic domains.", "The moments are held in their order, which a real crystal may have lost at 300 K. Another order, even of nearly the same energy, can halve or double a heavy mass.", "These masses can depend strongly on the U, and with the same U two codes differed by a quarter in one of our tests. Real carriers in such a crystal may hop as small polarons, which are left out.", "The remaining notes are on the crystal's structure and ground state.", "In our tests on oxides, the gap in r²SCAN with a U missed measured ones by 0.5 eV on average, and was about as often too wide as too narrow.", "r²SCAN+U can choose the wrong magnetic order, or give one to a crystal that really has none."], "caution": "Some of these results are doubtful; see the notes after them.", "structure": {"cell": {"a": 6.448, "b": 6.785, "c": 6.117}, "sites": [["Mn", "2a", 0, 0, 0], ["V", "2d", 0, 0, 0.5], ["Sb", "4l", 0, 0.5, 0.2472], ["O", "4i", 0, 0.3114, 0], ["O", "4j", 0, 0.3073, 0.5], ["O", "8o", 0.1948, 0, 0.2461]], "relaxed_in": "r²SCAN+U (U = 1.7 eV on Mn and 1 eV on V)", "starting_structure": "a calculated one from the Alexandria database"}, "values": {"electron_mass_mₑ": 4.8, "electron_masses_by_direction_mₑ": {"along c": 2.3, "along b": 10, "along a": 11}, "electron_density_of_states_mass_mₑ": 6.1, "effective_density_of_conduction_states_at_300_K_per_cm3": 3.8e+20, "distance_to_the_next_conduction_band_of_its_spin_eV": 0.79, "hole_mass_mₑ": 8.3, "hole_masses_by_direction_mₑ": {"along b": 6.4, "along a": 7.0, "along c": 16}, "hole_density_of_states_mass_mₑ": 7.3, "effective_density_of_valence_states_at_300_K_per_cm3": 5e+20, "distance_to_the_next_valence_band_of_its_spin_eV": 0.23}, "ground_state": {"method": "r²SCAN+U", "program": "dft", "energy_above_hull_meV_per_atom": 38, "magnetic_order": "antiferromagnetic"}, "notes_on_the_results": {"notes": ["The gap of these bands, 0.83 eV, is well under HSE06's, 2.34, but HSE06 can overstate the gaps of such compounds, so either may be the nearer.", "The magnetic cell is twice as large as the crystal's primitive cell. That folds the bands, so the next band can be the same one, brought from another wavevector."], "on_the_method": {"known_error": "We have no test on magnets or on bands as narrow as its electrons' and holes', whose masses depend strongly on the functional and the U, and whose real carriers often hop as small polarons."}}, "run_times": {"this_property": ["r²SCAN+U single point with band energies, 4 runs (24 atoms, 144 k-points, spin-polarised): from 36 s (bands at 66 k-points) to 59 s (bands at 287 k-points) on 16 vCPUs (AMD EPYC), summing to 3.5 min.", "BoltzTraP2, band interpolation and Boltzmann transport (24 atoms, 6 bands, 317 irreducible k-points): 4 s on 4 vCPUs (AMD EPYC).", "Together these used 56 vCPU-minutes."]}}